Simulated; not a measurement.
{"formula": "Ni12In3Sb", "space_group": "P4/mmm", "property": "band gap", "method": {"name": "HSE06, without phonons or spin–orbit coupling", "program": "dft", "known_error": "In our tests HSE06 closed several narrow gaps, of up to 0.3 eV, and an optical one of 0.75 eV. A zero can also be false where the real crystal has a lower symmetry."}, "notes": ["The run keeps the crystal's symmetry, so it could miss a gap that needs orbitals or charges to order."], "caution": "The crystal's structure or ground state is in some doubt; see the notes after the results.", "values": {"band_gap_eV": 0.0, "sizes_of_the_largest_moments_within_atomic_spheres_μB": {"Ni": 0.7}}, "structure": {"cell": {"a": 3.692, "c": 14.795}, "sites": [["Ni", "1a", 0, 0, 0], ["Ni", "1b", 0, 0, 0.5], ["Ni", "2g", 0, 0, 0.2518], ["Ni", "4i", 0, 0.5, 0.1251], ["Ni", "4i", 0, 0.5, 0.3769], ["In", "1c", 0.5, 0.5, 0], ["In", "2h", 0.5, 0.5, 0.2499], ["Sb", "1d", 0.5, 0.5, 0.5]], "relaxed_in": "r²SCAN", "starting_structure": "a guess, made by putting other elements into a known structure and scaling its cell"}, "ground_state": {"method": "r²SCAN", "program": "dft", "energy_above_hull_meV_per_atom": 57, "band_gap_eV": 0.0, "band_gap_with_spin_orbit_eV": 0.0, "magnetic_order": "antiferromagnetic", "kind_of_order_is_decided_in_this_method": false}, "notes_on_the_results": {"notes": ["The remaining notes are on the crystal's structure and ground state.", "The magnetic order is undecided, since the lowest states are too close to rank with confidence. DFT often gives a metal weak moments that the real one lacks, so this one's may not be real."]}, "run_times": {"this_property": ["HSE06 single point with band energies (32 atoms, 32 k-points, bands at 10 k-points, spin-polarised): 1.7 min on 32 vCPUs (Intel Xeon).", "HSE06 single point (32 atoms, 32 k-points, spin-polarised): 11 min on 16 vCPUs (Intel Xeon).", "Together these used 3.9 vCPU-hours."]}}